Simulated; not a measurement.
{"title": "A matched pair for the selective deposition of B-doped Si or SiGe: BCl₃, with no inhibitor, on H-terminated Ge and on SiO₂", "precursor": "BCl₃ [boron trichloride]", "series": ["Selective deposition: BCl₃ [boron trichloride], with no inhibitor, on two surfaces. The first is each member in turn, and the second is amorphous SiO₂ with 4.1 OH per nm²", "Selective deposition: each precursor, with no inhibitor, on two surfaces. The first is Ge(100)-(2×1), with one H on each dimer atom, and the second is amorphous SiO₂ with 4.1 OH per nm²"], "method": "Plane-wave PAW DFT, on periodic slabs. Learned potentials quenched any glass and proposed the poses and paths, and r²SCAN+rVV10 refined the lowest, so it gives the structures, bond lengths and charges. The other functionals' energies are single points on those structures, with hybrids only where the slab has a gap. A lower pose or path may exist, and only a few sorts of first reaction were searched.", "known_errors": "Such calculations failed our test of whether they predict a measured selectivity. A kinetic rule, which we fixed beforehand, turned their energies into a call of growth on one surface, on the other, or with no selectivity. It was right for 22 of 50 published cases (44%), where always saying “no selectivity” is right for 25. Of the 25 selective cases it got 6 and had 3 backwards, and it called 9 of the other 25 selective. Where all the functionals agreed it was right for 19 of 38. On 24 further cases it got 11, as does that same guess. This tests the slabs, the energies and that rule together, and says nothing of any one energy's accuracy. The simpler comparisons of rates that are given here weren't tested themselves, and neither they nor the methods' agreement should be read as a forecast of whether or where a film grows. Each surface is one small, ideal patch, which is taken to stay as it is. A rate is that of the most reactive site that was found, however scarce, so a face with few such sites can seem as reactive as one with many. Steps, grain boundaries, dirt, later reactions, the precursor's decomposition in the gas and the growth of nuclei are left out, so a ratio of first steps' rates isn't a film's selectivity. This method's transition states missed our check against measurements: r²SCAN+rVV10 put 18 of 19, mostly of small molecules on silicon and metals, lower against the gas than experiments do, and was off by 0.38 eV on average (76% of their mean size, or 3.7 decades in a rate at 250 °C), and rev-vdW-DF2 by 0.30 eV (59%). A second check judged r²SCAN+rVV10's mean errors by pass marks that we fixed beforehand. Its measurements are mostly of small molecules, and its desorptions mostly of weakly bound ones, near 200 K. The 55 free-energy barriers to desorption from metals were 22% off, mostly too high, which passes, but is no better than guessing one value for all (rev-vdW-DF2 was 30% off, mostly too low, and misses). Without Au and Ag r²SCAN+rVV10's error is 32%, which would miss. The 31 on bare oxides and graphite were 18% off, which passes (rev-vdW-DF2 was 29% off, and misses). The 20 prefactors of desorption were 1.5 decades off, mostly too high, which only just passes, but is no better than guessing one value for all. The 16 free-energy barriers to a first reaction on metals were 26% off, mostly too low, which misses (rev-vdW-DF2 was 26% off, mostly too low, and misses). The 14 free-energy barriers to a layer's decomposition on metals were 51% off, mostly too high, which misses, and is no better than guessing one value for all (rev-vdW-DF2 was 50% off, and misses). The worst was four times too high, in a perfect layer that left its fragments no free site, and 3 more layers gave no value. The 10 chances that a precursor reacts at a collision were 4.2 decades off, too high in 8, which misses, and is no better than guessing one value for all (rev-vdW-DF2 was 4.0 decades off, too high in 8, and misses). About half of those references are our estimates from the dose that saturates a face, whereas the calculation is for its best site. The 12 chances that H₂ or CH₄ reacts at a collision with a metal were 1.6 decades off, too high in 12, which passes (rev-vdW-DF2 was 1.0 decades off, too high in 10, and passes). The 43 full layers' densities were 27% off, which misses. On metals the outcome was right for 42 of 43 molecules that react on heating, and 18 of 27 that leave whole, which misses. Another 5 of its slowest cases hadn't ended. No rate was checked for a precursor of Mo, Ru or Hf, on a native oxide, or for any precursor on a layer. Our H-terminated Ge(100) is taken to keep all its H, but a dimer's loss of H₂ costs only 1.3 eV on average in r²SCAN+rVV10. So a hot face has some bare dimers, whose reactions are left out, and can outweigh those that are given. The SiO₂ slab isn't in its lowest form. The values here count from the slab as it was prepared, unless they say otherwise.", "definitions": "Energies are electronic ones, in eV, with no zero-point term. A binding energy, a top and a reaction energy count from the surface and the molecule apart, and are negative where they lie lower. A reaction's top is its highest saddle, or what stands in for one, and its products may lie higher still. Its barrier is that top above the whole molecule's bound state, as it's given. No barrier was searched between that state and the gas or a path's start, so the desorption barrier is taken as the binding's size. A reaction's values are those of the site where its path was followed, and its product may lie lower at another. A table of the fastest reaction's rates takes each method's own fastest at each temperature. A star marks what is bound to the surface, and ·H a molecule or ligand that has taken up a hydrogen.", "rates": {"about": "Rates are by transition-state theory, from each named method's energies on r²SCAN+rVV10's structures, with a value for each temperature. The spread is the range of the methods' logarithms. rev-vdW-DF2 and optB88-vdW are close kin, so their agreement shows little. Gases are ideal, with their translation, rigid rotation, symmetry number and spin. Calculated vibrations are r²SCAN+rVV10's harmonic ones, of the whole molecule and of the surface's light atoms that it engages. A small imaginary one counts as real, and any under 50 cm⁻¹ is raised to that. Estimated vibrations come from a rule of ours, which turns a gas's rigid motions into soft vibrations and is fitted to calculated ones, so their prefactors are only typical ones. On 919 calculated states, most of them outside that fit, it misses the free energy's thermal part by 12% on average (about 13-fold in a rate at 280 °C), and by far more with bulky ligands, so it's shifted to match a like calculated state where there is one. Every site is taken to cover 0.2 nm², to match the calculated one, to ignore its neighbours and to trap each molecule that strikes it while it's empty. Desorption follows from that by detailed balance. “At once” marks a constant over kT/h, about 10¹³ s⁻¹, where this theory fails and no spread is given. A reaction's rate is how fast an unreacted site is converted for good, if that were its only reaction. A product can fall back until its by-product leaves, or until a further step uses it up, which is assumed to take a second. Only the time that a site spends unreacted is counted, so a rate can exceed that step's. The rate includes the wait for a molecule, so it can't exceed the collisions, and methods that all reach that limit may still differ on the barrier. Tunnelling, other conformers and a weakly bound molecule's free gliding are left out, so the spread isn't the whole error. These are single steps on an ideal face, and not rates of growth.", "celsius": [400, 500, 600], "pressures_Pa": {"precursor": 10}}, "surfaces": {"H-terminated Ge": {"is": "Ge(100)-(2×1), with one H on each dimer atom", "slab's_band_edges_from_the_vacuum_eV": {"r²SCAN+rVV10": {"highest_filled": -4.93, "lowest_empty": -3.54}, "HSE06-D3(BJ)": {"highest_filled": -5.11, "lowest_empty": -3.32}}}, "SiO₂": {"is": "amorphous SiO₂ with 4.1 OH per nm²", "note": "This is one patch of 1.5 nm² of one glass, whose sites differ from each other and from other patches'. It has strained small rings, and hollows about 5 Å deep.", "slab's_band_edges_from_the_vacuum_eV": {"r²SCAN+rVV10": {"highest_filled": -8.15, "lowest_empty": -1.93}, "HSE06-D3(BJ)": {"highest_filled": -9.09, "lowest_empty": -1.75}}}}, "precursor_on_the_clean_surfaces": {"H-terminated Ge": {"cell": "1.28 nm², 80 atoms before the gas, 2×2 k-points and 510 eV", "whole_molecule": {"held_by": "no bond or hydrogen bond, going by distances", "shortest_distances_Å": {"its B to the face's H": 1.44}, "its_most_stretched_bond": "B–Cl, by 4%", "binding_energy_eV": {"r²SCAN+rVV10": -0.29, "rev-vdW-DF2": -0.28, "optB88-vdW": -0.39, "HSE06-D3(BJ)": -0.42, "ωB97M-V": -0.24, "spread": "0.18 eV (62%)"}, "vibrations": "calculated", "desorption": {"log10_rate_constant_per_second": {"r²SCAN+rVV10": ["at once", "at once", "at once"], "rev-vdW-DF2": ["at once", "at once", "at once"], "optB88-vdW": ["at once", "at once", "at once"], "HSE06-D3(BJ)": ["at once", "at once", "at once"], "ωB97M-V": ["at once", "at once", "at once"]}}}, "fastest_reaction_by_r²SCAN+rVV10_at_500_C": {"equation": "Ge–H* + BCl₃ → Ge–Cl* + BHCl₂", "sort": "a swap of its Cl for the hydrogen of the face's Ge–H", "lengths_at_its_top_Å": {"Ge–H, parting": 1.92, "Ge–Cl, forming": 2.76, "B–H, forming": 1.25}, "barrier_eV": {"r²SCAN+rVV10": 0.46, "rev-vdW-DF2": 0.36, "optB88-vdW": 0.34, "HSE06-D3(BJ)": 0.44, "ωB97M-V": 0.46, "spread": "0.12 eV (26%)"}, "top_eV": {"r²SCAN+rVV10": 0.17, "rev-vdW-DF2": 0.07, "optB88-vdW": -0.05, "HSE06-D3(BJ)": 0.02, "ωB97M-V": 0.22, "spread": "0.27 eV (159%)"}, "reaction_energy_with_the_by_product_in_the_gas_eV": {"r²SCAN+rVV10": -0.07, "rev-vdW-DF2": -0.11, "optB88-vdW": -0.18, "HSE06-D3(BJ)": -0.13, "ωB97M-V": -0.09, "spread": "0.11 eV"}, "desorption_barrier_of_the_by_product_eV": {"r²SCAN+rVV10": 0.29, "rev-vdW-DF2": 0.24, "optB88-vdW": 0.31, "HSE06-D3(BJ)": 0.38, "ωB97M-V": 0.36, "spread": "0.14 eV (48%)"}, "vibrations": "calculated", "log10_prefactor_per_second_at_500_C": 12.6}, "log10_rate_of_the_fastest_reaction_per_site_per_second": {"r²SCAN+rVV10": [-1.6, -1.3, -1.1], "rev-vdW-DF2": [-0.9, -0.7, -0.5], "optB88-vdW": [0.0, 0.1, 0.2], "HSE06-D3(BJ)": [-0.5, -0.3, -0.2], "ωB97M-V": [-2.0, -1.7, -1.4], "spread": [2.0, 1.8, 1.6]}, "other_reactions": [{"equation": "Ge–H* + BCl₃ → Ge–BCl₂* + HCl", "r²SCAN+rVV10": {"top_eV": 1.05, "reaction_energy_with_the_by_product_in_the_gas_eV": 0.51}}]}, "SiO₂": {"cell": "1.45 nm², 101 atoms before the gas, 1×1 k-points and 540 eV", "whole_molecule": {"held_by": "1 bond between its B and the face's O and 3 hydrogen bonds between its Cl and the face's H", "shortest_distances_Å": {"its B to the face's O": 1.53, "its Cl to the face's H": 2.31}, "its_most_stretched_bond": "B–Cl, by 9%", "bader_charge_of_the_bound_molecule_e": 0.01, "binding_energy_eV": {"r²SCAN+rVV10": -0.84, "rev-vdW-DF2": -0.71, "optB88-vdW": -0.78, "HSE06-D3(BJ)": -0.87, "ωB97M-V": -0.8, "spread": "0.16 eV (19%)"}, "vibrations": "calculated", "desorption": {"log10_prefactor_per_second_at_500_C": 16.9, "log10_rate_constant_per_second": {"r²SCAN+rVV10": [11.4, 12.1, 12.7], "rev-vdW-DF2": [12.3, 12.9, "at once"], "optB88-vdW": [11.9, 12.5, 13.0], "HSE06-D3(BJ)": [11.2, 11.9, 12.5], "ωB97M-V": [11.7, 12.4, 12.9], "spread": [1.1, 1.0, null]}}}, "fastest_reaction_by_r²SCAN+rVV10_at_500_C": {"equation": "O–H* + BCl₃ → O–BCl₂* + HCl", "sort": "exchange of its Cl with the face's O–H", "lengths_at_its_top_Å": {"O–H, parting": 1.05, "H–Cl, forming": 1.82, "B–O, forming": 1.42}, "barrier_eV": {"r²SCAN+rVV10": 0.3, "rev-vdW-DF2": 0.3, "optB88-vdW": 0.29, "HSE06-D3(BJ)": 0.38, "ωB97M-V": 0.37, "spread": "0.09 eV (30%)"}, "top_eV": {"r²SCAN+rVV10": -0.54, "rev-vdW-DF2": -0.41, "optB88-vdW": -0.49, "HSE06-D3(BJ)": -0.49, "ωB97M-V": -0.43, "spread": "0.13 eV (24%)"}, "reaction_energy_with_the_by_product_in_the_gas_eV": {"r²SCAN+rVV10": -0.47, "rev-vdW-DF2": -0.42, "optB88-vdW": -0.5, "HSE06-D3(BJ)": -0.47, "ωB97M-V": -0.54, "spread": "0.12 eV (26%)"}, "the_same_with_the_product_settled_to_a_lower_form_which_the_rates_do_not_use_eV": {"r²SCAN+rVV10": -0.63, "rev-vdW-DF2": -0.52, "optB88-vdW": -0.6, "HSE06-D3(BJ)": -0.65, "ωB97M-V": -0.71, "spread": "0.19 eV (30%)"}, "desorption_barrier_of_the_by_product_eV": {"r²SCAN+rVV10": 0.4, "rev-vdW-DF2": 0.33, "optB88-vdW": 0.38, "HSE06-D3(BJ)": 0.36, "ωB97M-V": 0.32, "spread": "0.08 eV (20%)"}, "vibrations": "calculated", "log10_prefactor_per_second_at_500_C": 13.0}, "log10_rate_of_the_fastest_reaction_per_site_per_second": {"r²SCAN+rVV10": [3.8, 3.4, 3.0], "rev-vdW-DF2": [2.9, 2.6, 2.3], "optB88-vdW": [3.5, 3.1, 2.8], "HSE06-D3(BJ)": [3.5, 3.1, 2.8], "ωB97M-V": [3.1, 2.7, 2.4], "spread": [0.9, 0.8, 0.7]}}}, "comparison": {"about": "These are calculated steps on ideal slabs, and no forecast of whether or where a film grows, even where the methods agree. A rule that we built on such steps called 22 of 50 published cases of selective deposition rightly (44%), where always saying “no selectivity” gets 25. What follows comes from the same states as the rates above. The precursor's uptake is how often an empty site gains it for at least a second. Where the bound molecule stays that long, every collision is assumed to count, less any that a calculated saddle before that state turns back. Otherwise it's the collisions times the chance of its likeliest reaction that leaves its central atom there. It has a range where a product can fall back or carry that atom off, or where the whole molecule, if it ignored its neighbours, would fill most sites but leaves within a second, as the further step that uses that state up takes a second or no time. Where r²SCAN+rVV10 has a by-product leave within that second, its calculated exit is the further step, and gives no range.", "log10_of_the_precursor's_uptake_on_H-terminated Ge_over_that_on_SiO₂": {"r²SCAN+rVV10": ["-11.6 to -5.4", "-10.1 to -4.7", "-8.9 to -4.1"], "rev-vdW-DF2": ["-10.4 to -3.8", "-9.0 to -3.3", "-7.9 to -2.8"], "optB88-vdW": ["-10.5 to -3.4", "-9.1 to -3.0", "-8.0 to -2.6"], "HSE06-D3(BJ)": ["-10.7 to -4.0", "-9.3 to -3.4", "-8.2 to -3.0"], "ωB97M-V": ["-12.8 to -5.1", "-11.1 to -4.4", "-9.7 to -3.8"], "spread": [2.4, 2.1, 1.8]}, "at_500_C": "By r²SCAN+rVV10, on H-terminated Ge the precursor is taken up by reacting (Ge–H* + BCl₃ → Ge–BCl₂* + HCl), at about 10^-7 s⁻¹, or at about 10^-1 s⁻¹ if the product of another path (Ge–H* + BCl₃ → Ge–Cl* + BHCl₂), which can fall back or desorb, is used up at once. On H-terminated Ge every H is taken to stay, but some may leave as H₂ at this temperature, and the uptake at the freed atoms, which is left out, could be far faster and so overturn any lead of the other face's. On H-terminated Ge the precursor also reacts and leaves again (Ge–H* + BCl₃ → Ge–Cl* + BHCl₂), at about 10^-1 s⁻¹, which doesn't deposit its central atom but changes the face. On SiO₂ the precursor is taken up by reacting (O–H* + BCl₃ → O–BCl₂* + HCl), at about 10^3 s⁻¹. Its calculated uptake is at least tenfold faster on SiO₂ by all 5 methods."}}